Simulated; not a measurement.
{"material": "P6₃/mmc Ta₂AlC(0001) on P2₁/m ZrTe₃(001)", "family": "joints between two conductors", "design": {"substrate": "ZrTe3", "film": "Ta2AlC", "fit": 1}, "method": "One abrupt interface between two stoichiometric slabs in vacuum, at 0 K, with the film strained to the substrate. Indices are on the axes of each space group's standard setting. Each crystal was relaxed beforehand in r²SCAN+rVV10 in VASP. The learned potential PET-MAD ranked its faces and endings, and with D3 chose the arrangement, and but for magnetic metals and some other magnets set the film's thinning and inner displacements and each slab's far face, which DFT holds as they are. r²SCAN+rVV10 in our DFT code (PAW, 480 eV, dipole correction) relaxed up to 6 Å on each side of the interface, and the same atoms of each slab alone, for up to three pairs of endings. The values are those of the pair with the highest work of separation less the cost of its two cuts, which is the potential's less what the bare slabs gain in DFT.", "check_against_measurements": {"summary": "The works were compared with published values for 30 pairs. The 6 pairs of solid elements, whose values rest on estimated surface energies, were 0.27 J/m² off (root mean square), but the 24 of a metal on a carbide, nitride or boride, mostly measured as liquid drops and then raised by 28% (the median by which the solid metals' calculated surface energies exceed their liquids' measured surface tensions), were 1.3 J/m² too high on average, and their differences hardly beat predicting none (1.15 against 1.26 J/m²). The work functions of 41 faces, nearly all of elements, were 0.31 eV off, and 0.11 eV too low on average. Works between other compounds, and the distance, are unchecked. About a fifth of the library was added after this comparison: most of its magnets, ordered alloys and semimetals, every crystal of over 24 atoms, and those with Pr, Nd or a noble gas.", "properties": {"work of separation": {"bar": "missed, with an error in a change of 1.18 J/m², against a bar of 0.45 and 1.44 for predicting no change", "least_change_taken_as_resolved": "1.45 J/m²"}, "contact potential": {"bar": "missed, with an error in a change of 0.41 eV, against a bar of 0.30 and 0.82 for predicting no change", "least_change_taken_as_resolved": "0.45 eV"}}}, "warnings": ["Nothing tests how far the two crystals would react in time, or whether this interface could be grown. Other faces, endings or oxygen contents can give very different values."], "substrate": {"formula": "ZrTe3", "space_group": "P2_1/m", "lattice_lengths_A": [5.916, 3.972, 10.22], "face": "(001)", "cells_in_the_ending": 1, "outer_planes_before_relaxing": "Te₂, Zr at 1.7 Å, Te at 2.9 Å", "on_the_relaxed_bare_face": "each element's outermost atom lies at a depth of 0.0 Å for Te and 1.7 Å for Zr", "bare_work_function_eV": 4.88}, "film": {"formula": "Ta2AlC", "space_group": "P6_3/mmc", "lattice_lengths_A": [3.068, 3.068, 13.912], "face": "(0001)", "cells_in_the_ending": 1, "outer_planes_before_relaxing": "Ta, C at 1.3 Å, Ta at 2.5 Å", "on_the_relaxed_bare_face": "each element's outermost atom lies at a depth of 0.0 Å for Ta, 1.2 Å for C and 4.8 Å for Al", "note": "The lattice lengths are the unstrained crystal's, and the bare levels the strained film's.", "bare_work_function_eV": 5.2}, "fit": "12 cells of Ta₂AlC(0001) on 4 of ZrTe₃(001), with [11-20] along [100], in 94.0 Å² and 160 atoms; the film is strained by −0.3% and −3.6% in the plane and +1.8% along its normal", "values": {"work_of_separation_J_per_m2": 2.04, "shortest_distance_across_A": 2.78, "contact_potential_eV": 0.32}, "standard_errors": {}, "definitions": {"work_of_separation_J_per_m2": "The energy to part the interface into two relaxed slabs, with the film still strained.", "shortest_distance_across_A": "The shortest distance between an atom of the substrate and one of the film.", "contact_potential_eV": "The film's work function less the substrate's, on the bare faces that join."}, "search": ["the learned potential PET-MAD, with D3's dispersion, relaxed 32 placings of 2 pairs of endings, and has a work of separation of 2.24 J/m² for this one", "ZrTe₃ ends, before relaxing and in one cell of its face, in Te₂, Zr at 1.7 Å, Te at 2.9 Å", "Ta₂AlC ends, before relaxing and in one cell of its face, in Ta, C at 1.3 Å, Ta at 2.5 Å"], "other_endings": ["in the same DFT with Ta₂AlC ending in Al, Ta at 2.2 Å, which ranks 1.07 J/m² behind: contact potential −0.59 eV and work of separation 1.07 J/m², with a bare work function of 4.29 eV for Ta₂AlC and Al–Te nearest across (its joined cell's furthest atom, of Te, moved 0.40 Å)"], "bonding": "shortest distance across 2.78 Å (Ta–Te, the film's atom first); contacts within 1.17 times their covalent radii and 0.7 Å of both atoms' shortest: Ta–Te 21.3 per nm² at 2.78–3.46 Å", "structure": {"cell_A": [[0.0, 5.916, 0.0], [-15.887, 0.0, 0.0], [0.0, 0.0, 44.8]], "symbols": "Te Te Zr Te Te Zr Te Te Te Te Zr Te Te Zr Te Te Te Te Zr Te Te Zr Te Te Te Te Zr Te Te Zr Te Te Te Te Zr Te Te Zr Te Te Te Te Zr Te Te Zr Te Te Te Te Zr Te Te Zr Te Te Te Te Zr Te Te Zr Te Te Al Ta C Ta Al Ta C Ta Al Ta C Ta Al Ta C Ta Al Ta C Ta Al Ta C Ta Al Ta C Ta Al Ta C Ta Al Ta C Ta Al Ta C Ta Al Ta C Ta Al Ta C Ta Al Ta C Ta Al Ta C Ta Al Ta C Ta Al Ta C Ta Al Ta C Ta Al Ta C Ta Al Ta C Ta Al Ta C Ta Al Ta C Ta Al Ta C Ta Al Ta C Ta Al Ta C Ta", "substrate_atoms": 64, "positions_from_the_learned_potential_A": [[-10.92, 1.0, 6.78], [-10.92, 3.79, 6.83], [-8.94, 2.37, 8.5], [-8.94, 5.34, 9.64], [-10.92, 2.37, 10.7], [-10.92, 5.33, 11.84], [-8.94, 3.91, 13.5], [-8.94, 0.79, 13.58], [-10.92, 2.37, 16.88], [-10.92, 5.16, 16.95], [-8.94, 3.75, 18.62], [-8.89, 0.79, 19.76], [-10.88, 3.74, 20.78], [-10.9, 0.78, 21.86], [-9.13, 5.2, 23.78], [-9.14, 2.28, 23.78], [-6.95, 1.0, 6.78], [-6.95, 3.79, 6.83], [-4.96, 2.37, 8.5], [-4.96, 5.34, 9.64], [-6.95, 2.37, 10.7], [-6.95, 5.33, 11.84], [-4.96, 3.91, 13.5], [-4.96, 0.79, 13.58], [-6.95, 2.37, 16.88], [-6.95, 5.16, 16.95], [-4.96, 3.75, 18.62], [-4.97, 0.79, 19.89], [-6.98, 3.74, 20.9], [-7.04, 0.79, 22.0], [-4.94, 5.23, 23.69], [-4.93, 2.24, 23.7], [-2.98, 1.0, 6.78], [-2.98, 3.79, 6.83], [-0.99, 2.37, 8.5], [-0.99, 5.34, 9.64], [-2.98, 2.37, 10.7], [-2.98, 5.33, 11.84], [-0.99, 3.91, 13.5], [-0.99, 0.79, 13.58], [-2.98, 2.37, 16.88], [-2.98, 5.16, 16.95], [-0.99, 3.75, 18.62], [-1.03, 0.79, 19.74], [-2.94, 3.74, 20.89], [-2.87, 0.78, 21.97], [-0.81, 5.2, 23.79], [-0.81, 2.28, 23.8], [-14.89, 1.0, 6.78], [-14.89, 3.79, 6.83], [-12.91, 2.37, 8.5], [-12.91, 5.34, 9.64], [-14.89, 2.37, 10.7], [-14.89, 5.33, 11.84], [-12.91, 3.91, 13.5], [-12.91, 0.79, 13.58], [-14.89, 2.37, 16.88], [-14.89, 5.16, 16.95], [-12.91, 3.75, 18.62], [-12.92, 0.79, 19.73], [-14.93, 3.74, 20.78], [-14.94, 0.79, 21.86], [-12.92, 5.2, 23.39], [-12.91, 2.28, 23.39], [-13.84, 0.77, 38.02], [-12.95, 5.21, 35.77], [-12.06, 0.77, 34.5], [-13.82, 0.77, 33.21], [-12.91, 5.21, 30.95], [-13.82, 0.77, 28.69], [-12.05, 0.77, 27.4], [-12.95, 5.21, 26.15], [-0.6, 2.24, 38.02], [-15.6, 0.77, 35.77], [-14.71, 2.25, 34.5], [-0.58, 2.25, 33.21], [-15.56, 0.77, 30.95], [-0.57, 2.25, 28.69], [-14.71, 2.25, 27.4], [-15.62, 0.77, 26.1], [-13.84, 3.72, 38.02], [-12.95, 2.25, 35.77], [-12.06, 3.73, 34.5], [-13.82, 3.73, 33.21], [-12.91, 2.25, 30.95], [-13.82, 3.73, 28.69], [-12.05, 3.73, 27.41], [-12.95, 2.25, 26.15], [-0.6, 5.2, 38.02], [-15.6, 3.73, 35.77], [-14.71, 5.21, 34.5], [-0.58, 5.21, 33.21], [-15.56, 3.73, 30.95], [-0.57, 5.21, 28.69], [-14.71, 5.21, 27.4], [-15.61, 3.73, 26.13], [-3.25, 0.77, 38.02], [-2.36, 5.21, 35.77], [-1.47, 0.77, 34.5], [-3.23, 0.77, 33.21], [-2.32, 5.21, 30.95], [-3.22, 0.78, 28.7], [-1.47, 0.77, 27.39], [-2.39, 5.21, 26.15], [-5.89, 2.24, 38.02], [-5.01, 0.77, 35.77], [-4.11, 2.25, 34.5], [-5.87, 2.25, 33.21], [-4.97, 0.77, 30.95], [-5.86, 2.26, 28.72], [-4.13, 2.25, 27.43], [-5.03, 0.77, 26.16], [-3.25, 3.72, 38.02], [-2.36, 2.25, 35.77], [-1.47, 3.73, 34.5], [-3.23, 3.73, 33.21], [-2.32, 2.25, 30.95], [-3.23, 3.73, 28.69], [-1.47, 3.73, 27.39], [-2.39, 2.25, 26.15], [-5.89, 5.2, 38.02], [-5.01, 3.73, 35.77], [-4.11, 5.21, 34.5], [-5.87, 5.21, 33.21], [-4.97, 3.73, 30.95], [-5.86, 5.21, 28.72], [-4.13, 5.21, 27.43], [-5.02, 3.73, 26.13], [-8.54, 0.77, 38.02], [-7.66, 5.21, 35.77], [-6.76, 0.77, 34.5], [-8.52, 0.77, 33.21], [-7.61, 5.21, 30.95], [-8.53, 0.77, 28.72], [-6.77, 0.77, 27.45], [-7.65, 5.21, 26.18], [-11.19, 2.24, 38.02], [-10.31, 0.77, 35.77], [-9.41, 2.25, 34.5], [-11.17, 2.25, 33.21], [-10.26, 0.77, 30.95], [-11.16, 2.25, 28.7], [-9.41, 2.25, 27.41], [-10.28, 0.77, 26.08], [-8.54, 3.72, 38.02], [-7.66, 2.25, 35.77], [-6.76, 3.73, 34.5], [-8.52, 3.73, 33.21], [-7.61, 2.25, 30.95], [-8.53, 3.73, 28.72], [-6.77, 3.73, 27.45], [-7.65, 2.25, 26.18], [-11.19, 5.2, 38.02], [-10.31, 3.73, 35.77], [-9.41, 5.21, 34.5], [-11.17, 5.21, 33.21], [-10.26, 3.73, 30.95], [-11.16, 5.21, 28.7], [-9.41, 5.21, 27.41], [-10.29, 3.73, 26.12]], "relaxed_positions_A": [[-10.92, 1.0, 6.78], [-10.92, 3.79, 6.83], [-8.94, 2.37, 8.5], [-8.94, 5.34, 9.64], [-10.92, 2.37, 10.7], [-10.92, 5.33, 11.84], [-8.94, 3.91, 13.5], [-8.94, 0.79, 13.58], [-10.92, 2.37, 16.88], [-10.92, 5.16, 16.95], [-8.94, 3.75, 18.62], [-8.85, 0.79, 19.8], [-10.9, 3.74, 20.76], [-10.94, 0.79, 21.85], [-9.22, 5.2, 23.74], [-9.22, 2.28, 23.74], [-6.95, 1.0, 6.78], [-6.95, 3.79, 6.83], [-4.96, 2.37, 8.5], [-4.96, 5.34, 9.64], [-6.95, 2.37, 10.7], [-6.95, 5.33, 11.84], [-4.96, 3.91, 13.5], [-4.96, 0.79, 13.58], [-6.95, 2.37, 16.88], [-6.95, 5.16, 16.95], [-4.96, 3.75, 18.62], [-4.99, 0.79, 19.9], [-6.99, 3.74, 20.92], [-7.03, 0.78, 22.14], [-4.84, 5.23, 23.66], [-4.84, 2.25, 23.66], [-2.98, 1.0, 6.78], [-2.98, 3.79, 6.83], [-0.99, 2.37, 8.5], [-0.99, 5.34, 9.64], [-2.98, 2.37, 10.7], [-2.98, 5.33, 11.84], [-0.99, 3.91, 13.5], [-0.99, 0.79, 13.58], [-2.98, 2.37, 16.88], [-2.98, 5.16, 16.95], [-0.99, 3.75, 18.62], [-1.02, 0.79, 19.73], [-2.93, 3.74, 20.85], [-2.89, 0.79, 21.94], [-0.74, 5.21, 23.74], [-0.74, 2.27, 23.74], [-14.89, 1.0, 6.78], [-14.89, 3.79, 6.83], [-12.91, 2.37, 8.5], [-12.91, 5.34, 9.64], [-14.89, 2.37, 10.7], [-14.89, 5.33, 11.84], [-12.91, 3.91, 13.5], [-12.91, 0.79, 13.58], [-14.89, 2.37, 16.88], [-14.89, 5.16, 16.95], [-12.91, 3.75, 18.62], [-12.88, 0.79, 19.67], [-14.91, 3.74, 20.76], [-14.84, 0.78, 21.79], [-12.93, 5.19, 23.39], [-12.93, 2.29, 23.39], [-13.88, 0.78, 38.0], [-13.0, 5.22, 35.76], [-12.1, 0.78, 34.48], [-13.86, 0.78, 33.19], [-12.95, 5.22, 30.94], [-13.87, 0.78, 28.68], [-12.1, 0.78, 27.38], [-12.99, 5.2, 26.17], [-0.64, 2.25, 38.0], [-15.64, 0.78, 35.76], [-14.75, 2.26, 34.48], [-0.62, 2.26, 33.19], [-15.6, 0.78, 30.94], [-0.63, 2.26, 28.68], [-14.76, 2.26, 27.4], [-15.67, 0.78, 26.11], [-13.88, 3.73, 38.0], [-13.0, 2.26, 35.76], [-12.1, 3.74, 34.48], [-13.86, 3.74, 33.19], [-12.95, 2.26, 30.94], [-13.86, 3.74, 28.7], [-12.1, 3.74, 27.42], [-12.99, 2.27, 26.16], [-0.64, 5.21, 38.0], [-15.64, 3.74, 35.76], [-14.75, 5.22, 34.48], [-0.62, 5.22, 33.19], [-15.6, 3.74, 30.94], [-0.63, 5.22, 28.68], [-14.76, 5.21, 27.4], [-15.66, 3.74, 26.18], [-3.29, 0.78, 38.0], [-2.41, 5.22, 35.76], [-1.51, 0.78, 34.48], [-3.27, 0.78, 33.19], [-2.36, 5.22, 30.94], [-3.28, 0.78, 28.66], [-1.52, 0.78, 27.37], [-2.43, 5.21, 26.13], [-5.94, 2.25, 38.0], [-5.05, 0.78, 35.76], [-4.16, 2.26, 34.48], [-5.92, 2.26, 33.19], [-5.01, 0.78, 30.94], [-5.92, 2.26, 28.71], [-4.17, 2.26, 27.39], [-5.1, 0.78, 26.12], [-3.29, 3.73, 38.0], [-2.41, 2.26, 35.76], [-1.51, 3.74, 34.48], [-3.27, 3.74, 33.19], [-2.36, 2.26, 30.94], [-3.28, 3.74, 28.68], [-1.53, 3.74, 27.4], [-2.43, 2.26, 26.13], [-5.94, 5.21, 38.0], [-5.05, 3.74, 35.76], [-4.16, 5.22, 34.48], [-5.92, 5.22, 33.19], [-5.01, 3.74, 30.94], [-5.92, 5.22, 28.71], [-4.17, 5.22, 27.39], [-5.09, 3.74, 26.14], [-8.58, 0.78, 38.0], [-7.7, 5.22, 35.76], [-6.81, 0.78, 34.48], [-8.56, 0.78, 33.19], [-7.66, 5.22, 30.94], [-8.58, 0.78, 28.68], [-6.82, 0.78, 27.43], [-7.67, 5.22, 26.16], [-11.23, 2.25, 38.0], [-10.35, 0.78, 35.76], [-9.45, 2.26, 34.48], [-11.21, 2.26, 33.19], [-10.31, 0.78, 30.94], [-11.22, 2.25, 28.69], [-9.44, 2.26, 27.38], [-10.33, 0.78, 26.08], [-8.58, 3.73, 38.0], [-7.7, 2.26, 35.76], [-6.81, 3.74, 34.48], [-8.56, 3.74, 33.19], [-7.66, 2.26, 30.94], [-8.57, 3.74, 28.7], [-6.82, 3.74, 27.43], [-7.67, 2.25, 26.16], [-11.23, 5.21, 38.0], [-10.35, 3.74, 35.76], [-9.45, 5.22, 34.48], [-11.21, 5.22, 33.19], [-10.31, 3.74, 30.94], [-11.22, 5.22, 28.69], [-9.44, 5.22, 27.38], [-10.35, 3.74, 26.17]], "largest_force_eV_per_A": 0.038}, "run_times": ["structure search with the learned potential PET-MAD and D3 (160 atoms): 173 s on 16 vCPUs (AMD EPYC).", "r²SCAN+rVV10 relaxation of a slab in our DFT code, 5 runs (64 to 160 atoms): 53 to 886 s each on 16 vCPUs (AMD EPYC).", "r²SCAN+rVV10 single point of a slab in our DFT code, 5 runs (64 to 160 atoms): 25 to 296 s each on 16 vCPUs (AMD EPYC)."]}